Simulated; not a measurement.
{"formula": "TlCaInCl6", "space_group": "P-31c", "property": "refractive index and optical absorption", "method": {"name": "r²SCAN+rVV10 by independent particles, moved to HSE06's gap, without excitons, local fields, phonons or spin–orbit coupling", "program": "dft", "known_error": "In our tests on 54 crystals with direct gaps over 1.2 eV, it missed the refractive index measured below the gap by 3% on average, while Abbe numbers were about a quarter too high, and absorption near the edge was often only half the measured."}, "notes": ["If p, d or f levels of Tl form a band edge, spin–orbit coupling mixes them, which can brighten a weak or forbidden transition, though not one that parity forbids, and can shrink the spread between polarisations.", "The onsets rest on HSE06's gap, which is too narrow in such halides, and leave out excitons, which lower a real edge and so take back part of that error. In our tests on five, that gap lay from 1.5 eV under the measured edge of absorption to 0.3 above it.", "In our tests on five halides of Tl or Pb, HSE06's gap with the coupling was 0.4 to 1.0 eV narrower than the measured one.", "The remaining notes are on the crystal's structure and ground state.", "Without spin–orbit coupling, the gap in r²SCAN+rVV10 of a halide of Tl or Pb is typically about 10% too narrow."], "structure": {"cell": {"a": 6.892, "c": 13.207}, "sites": [["Tl", "2b", 0, 0, 0], ["Ca", "2c", "1/3", "2/3", 0.25], ["In", "2d", "2/3", "1/3", 0.25], ["Cl", "12i", 0.0218, 0.3835, 0.638]], "relaxed_in": "r²SCAN+rVV10", "starting_structure": "a calculated one from the Alexandria database"}, "values": {"refractive_index_at_long_wavelengths": 1.78, "electronic_permittivity": 3.17, "refractive_index_at_589_nm": 1.82, "refractive_index_at_589_nm_by_polarisation": {"across c": 1.82, "along c": 1.81}, "birefringence_at_long_wavelengths": 0.005, "birefringence_at_589_nm": 0.005, "abbe_number": 29, "onset_of_direct_absorption_at_1_per_μm_eV": 4.31, "onset_above_band_gap_eV": 0.11, "onset_of_direct_absorption_at_10_per_μm_eV": 4.54, "direct_absorption_at_589_nm_per_μm": 0, "efficiency_of_an_ideal_solar_cell_0.5_μm_thick_by_direct_absorption_percent": 0.0}, "ground_state": {"method": "r²SCAN+rVV10", "program": "dft", "energy_above_hull_meV_per_atom": 26, "magnetic_order": "none"}, "notes_on_the_results": {"notes": ["Every transition is moved up by 0.66 eV, which makes the least direct gap 4.25 eV, as in HSE06. The band gap in HSE06 is 4.21 eV, and without phonons nothing is absorbed between the two.", "The transition across r²SCAN+rVV10's least direct gap, at Γ, is weak: its Kane energy 2|p|²/m is 0.93 eV, as a mean over polarisations (0.00 across c and 2.8 along c). The first transition at that point whose mean Kane energy is 1 eV or more lies 1.23 eV higher.", "Some polarisation reaches 1 per μm at 4.26 eV, and at 4.40 eV all of them do, a spread of 0.14 eV. By axis, it is first reached at 4.40 eV across c and 4.26 eV along c.", "Up to 11 eV, the mean ε₂, smoothed by 0.1 eV, has 5 peaks, of which the lowest in energy and the most prominent are 1.0 at 4.6 eV, 3.3 at 6.5 eV, 7.3 at 7.6 eV and 4.0 at 10.4 eV."]}, "run_times": {"this_property": ["HSE06 single point with band energies (18 atoms, 12 k-points, bands at 4 k-points): 43 s on 16 vCPUs (Intel Xeon).", "r²SCAN+rVV10 single point with independent-particle optics (18 atoms, 48 k-points, 183 bands, k·p interpolation between the k-points): 96 s on 4 vCPUs (Intel Xeon).", "r²SCAN+rVV10 single point with independent-particle optics (18 atoms, 48 k-points, 1 k-point for the optics, 56 empty bands): 50 s on 4 vCPUs (Intel Xeon).", "Together these used 21 vCPU-minutes."]}}